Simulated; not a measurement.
{"formula": "GdCoGa2", "space_group": "Cmmm", "property": "phonon spectrum", "method": {"name": "harmonic phonons by finite displacements in r²SCAN", "program": "The DFT code for the forces and phonopy 4.13 for the interpolation, with our own scripts for the force constants and sums", "known_error": "In our tests on crystals that r²SCAN makes magnetic metals, the highest optical frequency at Γ, without any longitudinal shift, was typically 4% from the measured one and at worst 19% (12 crystals), but it gave a stable ferromagnet (hcp Co) a large imaginary mode in two programs."}, "notes": ["The force constants are from frozen waves at 10 distinct wavevectors, on a superlattice that is at least 11 Å across.", "Its magnetic state has less symmetry than its space group, as has any distortion that comes with it, which can split modes, and where it makes two kinds of one named point, the softer is listed.", "The electrons are smeared by 0.15 eV, which weakens any anomaly that comes from the Fermi surface.", "The sums over the modes are given whether or not the crystal survives to each temperature, and leave out anharmonicity, thermal expansion, the electrons' part and the spins' part.", "The k-points can move a metal's low modes far: in our tests a denser mesh raised one by half in one metal, and made a large imaginary one real in another.", "An instability that the Fermi surface causes between the calculated wavevectors could be missed, as could a weak one to a uniform strain.", "The Debye temperature is that of a Debye spectrum with the same mean frequency, and can lie far from the usual one, which rests on the sound waves.", "The dispersion's lines are in the reciprocal axes of the conventional cell, and run from Γ up to the wave that doubles the primitive cell. A point with * is interpolated, which is least sure for the lowest branches, and can make a real mode imaginary. The moments make some equivalent directions unlike. Each line is only one of those, and its indices don't say which.", "Wavevectors q are in the reciprocal axes of the conventional cell. After ≡ comes the shortest equivalent one.", "The remaining notes are on the crystal's structure and ground state.", "r²SCAN puts the magnetic metals Cr, Fe and Co too low in energy beside many of their compounds, so one that has been made can seem unstable, most of all where that element is among its competing phases.", "r²SCAN can give a metal moments that are too large, or that the real one lacks, and can choose the wrong order."], "caution": "The crystal's structure or ground state is in some doubt; see the notes after the results.", "values": {"has_imaginary_modes": false, "highest_frequency_cm-1": 311, "optical_frequencies_at_gamma_cm-1": [55, 66, 68, 79, 95, 122, 124, 130, 131, 150, 151, 158, 166, 167, 173, 191, 227, 249, 262, 265, 278], "frequencies_at_zone_boundary_cm-1": {"q = (1, 0, 0) ≡ (0, 1, 0)": [39, 41, 42, 52, 65, 72, 73, 79, 125, 130, 133, 136, 140, 146, 152, 158, 168, 175, 201, 226, 251, 263, 265, 278], "q = (1/2, 1/2, 1/2)": [58, 67, 75, 78, 84, 98, 100, 106, 109, 126, 131, 132, 135, 158, 177, 178, 186, 196, 205, 209, 217, 221, 240, 311], "q = (1, 0, 1/2) ≡ (0, 1, 1/2)": [69, 73, 78, 81, 89, 92, 100, 101, 111, 119, 126, 133, 134, 141, 145, 167, 186, 196, 207, 220, 225, 242, 260, 295], "q = (0, 0, 1/2)": [70, 73, 75, 79, 84, 86, 99, 106, 106, 115, 121, 124, 134, 145, 166, 172, 172, 187, 221, 223, 224, 241, 259, 291], "q = (1/2, 1/2, 0)": [71, 78, 79, 83, 83, 87, 87, 116, 117, 118, 119, 134, 139, 141, 165, 173, 183, 185, 202, 214, 219, 246, 276, 288]}, "dispersion_cm-1": {"(ζ, 0, 0)": {"ζ = 0": [0, 0, 0, 55, 66, 68, 79, 95, 122, 124, 130, 131, 150, 151, 158, 166, 167, 173, 191, 227, 249, 262, 265, 278], "ζ = 1/4*": [45, 53, 70, 71, 76, 80, 85, 108, 118, 121, 126, 132, 139, 143, 143, 164, 176, 193, 202, 215, 238, 248, 277, 283], "ζ = 1/2*": [71, 78, 80, 82, 84, 87, 89, 111, 114, 121, 126, 134, 138, 139, 165, 172, 181, 186, 200, 214, 219, 245, 276, 289], "ζ = 3/4*": [53, 65, 67, 69, 74, 80, 85, 108, 118, 123, 127, 135, 143, 144, 146, 156, 173, 185, 208, 216, 237, 248, 277, 284], "ζ = 1": [39, 41, 42, 52, 65, 72, 73, 79, 125, 130, 133, 136, 140, 146, 152, 158, 168, 175, 201, 226, 251, 263, 265, 278]}, "(0, ζ, 0)": {"ζ = 0": [0, 0, 0, 55, 66, 68, 79, 95, 122, 124, 130, 131, 150, 151, 158, 166, 167, 173, 191, 227, 249, 262, 265, 278], "ζ = 1/4*": [10, 13, 23, 55, 63, 68, 78, 94, 123, 124, 130, 131, 149, 151, 158, 162, 167, 174, 193, 227, 250, 262, 265, 278], "ζ = 1/2*": [21, 25, 44, 54, 59, 67, 75, 91, 124, 126, 131, 132, 148, 151, 154, 158, 167, 174, 197, 227, 250, 262, 265, 278], "ζ = 3/4*": [31, 35, 49, 54, 62, 66, 73, 86, 125, 130, 131, 134, 145, 147, 151, 158, 168, 175, 200, 226, 251, 262, 265, 278], "ζ = 1": [39, 41, 42, 52, 65, 72, 73, 79, 125, 130, 133, 136, 140, 146, 152, 158, 168, 175, 201, 226, 251, 263, 265, 278]}, "(0, 0, ζ)": {"ζ = 0": [0, 0, 0, 55, 66, 68, 79, 95, 122, 124, 130, 131, 150, 151, 158, 166, 167, 173, 191, 227, 249, 262, 265, 278], "ζ = 1/8*": [24, 28, 39, 61, 71, 74, 81, 94, 121, 125, 127, 130, 143, 149, 150, 163, 167, 189, 192, 227, 249, 257, 262, 282], "ζ = 1/4*": [47, 51, 63, 68, 80, 80, 87, 112, 117, 117, 122, 127, 129, 145, 150, 167, 168, 194, 206, 226, 244, 247, 262, 287], "ζ = 3/8*": [64, 68, 72, 75, 82, 84, 96, 103, 111, 116, 125, 125, 138, 141, 154, 168, 171, 193, 218, 223, 229, 243, 260, 290], "ζ = 1/2": [70, 73, 75, 79, 84, 86, 99, 106, 106, 115, 121, 124, 134, 145, 166, 172, 172, 187, 221, 223, 224, 241, 259, 291]}}, "density_of_states": {"bin_width_cm-1": 20, "percent_of_modes": [0, 1, 3, 13, 11, 10, 15, 11, 5, 6, 7, 5, 7, 2, 3, 1]}, "mean_frequency_cm-1": 148, "mean_frequency_by_element_cm-1": {"Gd": 89, "Co": 184, "Ga": 160}, "debye_temperature_of_the_mean_frequency_K": 284, "widest_gap_cm-1": 0, "zero_point_energy_meV_per_atom": 27.5, "vibrational_free_energy_meV_per_atom": {"50 K": 27, "100 K": 22, "200 K": 1, "298 K": -32, "600 K": -176, "1000 K": -427}, "vibrational_entropy_J_per_K_mol_atoms": {"50 K": 4.3, "100 K": 13.4, "200 K": 27.4, "298 K": 36.6, "600 K": 53.6, "1000 K": 66.2}, "isochoric_heat_capacity_J_per_K_mol_atoms": {"50 K": 8.8, "100 K": 17.2, "200 K": 22.4, "298 K": 23.7, "600 K": 24.6, "1000 K": 24.8}, "isochoric_specific_heat_at_298_K_J_per_g_K": 0.267, "mean_on_site_force_constant_N_per_m": {"Gd": 80, "Co": 132, "Ga": 120}, "rms_displacement_along_one_axis_at_298_K_Å": {"Gd": 0.089, "Co": 0.083, "Ga": 0.087}, "rms_displacement_along_one_axis_at_0_K_Å": {"Gd": 0.037, "Co": 0.043, "Ga": 0.043}, "rms_displacement_by_axis_at_298_K_Å": {"Gd": {"a": 0.091, "b": 0.085, "c": 0.092}, "Co": {"a": 0.087, "b": 0.07, "c": 0.09}, "Ga": {"a": 0.079, "b": 0.08, "c": 0.099}}}, "structure": {"cell": {"a": 4.09, "b": 17.634, "c": 4.046}, "sites": [["Gd", "4i", 0, 0.3558, 0], ["Co", "4j", 0, 0.0731, 0.5], ["Ga", "2a", 0, 0, 0], ["Ga", "2c", 0.5, 0, 0.5], ["Ga", "4j", 0, 0.2085, 0.5]], "relaxed_in": "r²SCAN", "starting_structure": "a calculated one from the Materials Project"}, "ground_state": {"method": "r²SCAN", "program": "dft", "energy_above_hull_meV_per_atom": 49, "magnetic_order": "antiferromagnetic"}, "notes_on_the_results": {"notes": ["The zone's boundary is listed only where a wave doubles the cell. The softest mode there has 39% of its kinetic energy on Ga, 36% on Gd and 26% on Co.", "The spectrum has no gap wider than 6 cm⁻¹.", "The forces are those of its calculated antiferromagnetic order at 0 K.", "The remaining notes are on the crystal's structure and ground state.", "In its magnetic order, a distortion strains the crystal by up to 0.2% and shifts atoms by up to 0.01 Å, which is averaged out in the structure that is given."]}, "run_times": {"this_property": ["r²SCAN single point, 164 runs (spin-polarised): from 63 s (16 atoms, 360 k-points) to 17 min (32 atoms, 180 k-points) on 16 vCPUs, summing to 18 h.", "phonopy, phonon spectrum and thermal properties from given force constants (8 atoms): 2 s on 4 vCPUs (AMD EPYC).", "phonopy, phonon density of states from given force constants (8 atoms): 1 s on 4 vCPUs (AMD EPYC).", "phonopy, phonon dispersion from given force constants (8 atoms): 1 s on 4 vCPUs (AMD EPYC).", "Together these used 293 vCPU-hours."]}}